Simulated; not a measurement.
{"formula": "Rb3TiF6", "space_group": "P-1", "property": "orbital make-up of the electronic states", "method": {"name": "r²SCAN+U (U = 1.4 eV on Ti), with Löwdin's projections of the states", "program": "our DFT code", "known_error": "In our tests on eleven compounds of Cr to Ni, VASP's U, which acts on other orbitals than our DFT code's, gave the d states 1 to 9 points more of the valence edge, in one made the lowest empty state another band's, and moved the d states' centre up by up to 0.4 eV and the anion's p down by up to 0.6 in the five where those were compared, while another choice of orbitals often changes a share by 10 to 60% of itself."}, "notes": ["Our DFT code projects the states on free atoms' orbitals, made orthogonal by Löwdin's method, and our own script averages over energy, so counts and shares are approximate.", "A shell's centre is the mean energy of the middle 80% of its filled states, over all its element's atoms, and its marks are the means around their 10% and 90% points. Its count includes its share of the bonds, so a formally empty shell has one too.", "What a shell has below the lowest energy that is counted, as in the 2s bands of N, O and F, is left out, so its count can be short.", "Energies are from the valence-band top, and states are counted down to −12 eV, or −17 for Rb 4p. A shell may have gaps between its marks, so its centre is a mean and needn't be a level. Weight in a distant band can pull a mark far out, and the centre too.", "The U lowers the filled states of the shell that it acts on and raises the empty ones, so these figures depend on its size.", "The shares of the highest filled and the lowest empty state are means over any states that are degenerate with them. Those within 0.3 eV can differ, since a flatter band nearby can outweigh that state.", "The rest of the states lies in shells that aren't named, such as most elements' outer s, or in no orbital, as between the atoms. Most metals' empty p shells aren't projected on, so their neighbours' counts and shares take in part of that weight.", "These states are calculated without spin–orbit coupling, which would split Rb 4p.", "The remaining notes are on the crystal's structure and ground state.", "In our tests on five chlorides and bromides, the gap in r²SCAN with a U was up to 1.5 eV too narrow. We have tested no fluoride, whose gap may be several eV too narrow.", "r²SCAN+U can choose the wrong magnetic order, or give one to a crystal that really has none.", "A U can give moments to a compound with one d electron that really has none, as it does the metal SrVO₃, and VO₂, whose ions really pair.", "With a U, an order of the d orbitals can distort a crystal far more than it really does."], "caution": "The crystal's structure or ground state is in some doubt; see the notes after the results.", "values": {"filled_shells": {"Rb 4p": {"electrons_per_atom": 6.0, "centre_eV": -11.54, "lower_mark_eV": -11.8, "upper_mark_eV": -11.2}, "Ti 3d": {"electrons_per_atom": 2.0, "centre_eV": -3.66, "lower_mark_eV": -6.5, "upper_mark_eV": 0.0}, "F 2p": {"electrons_per_atom": 5.7, "centre_eV": -5.53, "lower_mark_eV": -6.4, "upper_mark_eV": -4.8}}, "shares_within_0.3_eV_of_the_valence_band_top_percent": {"Ti 3d": 83, "F 2p": 14, "the rest": 2}, "shares_within_0.3_eV_of_the_conduction_band_bottom_percent": {"Ti 3d": 88, "F 2p": 9, "the rest": 3}, "shares_of_the_highest_filled_state_percent": {"Ti 3d": 84, "F 2p": 15, "the rest": 1}, "shares_of_the_lowest_empty_state_percent": {"Ti 3d": 87, "F 2p": 9, "the rest": 4}, "other_spins_edge_below_the_valence_band_top_eV": 4.62, "other_spins_edge_above_the_conduction_band_bottom_eV": 0.56, "top_and_bottom_have_opposite_spins": false}, "structure": {"cell": {"a": 6.154, "b": 6.293, "c": 6.532, "alpha": 61.9, "beta": 62.64, "gamma": 62.51}, "sites": [["Rb", "1a", 0, 0, 0], ["Rb", "2i", 0.257, 0.2365, 0.267], ["Ti", "1h", 0.5, 0.5, 0.5], ["F", "2i", 0.2103, 0.368, 0.6537], ["F", "2i", 0.2844, 0.7712, 0.6585], ["F", "2i", 0.3857, 0.7376, 0.2068]], "relaxed_in": "r²SCAN+U (U = 1.4 eV on Ti)", "starting_structure": "a calculated one from the Alexandria database"}, "ground_state": {"method": "r²SCAN+U", "program": "our DFT code", "energy_above_hull_meV_per_atom": 0, "magnetic_order": "ferromagnetic", "kind_of_order_is_decided_in_this_method": false}, "notes_on_the_results": {"notes": ["The highest energy at which Rb 4p holds most of the states is −11.19 eV, and the next band begins 4.30 eV above that.", "The remaining notes are on the crystal's structure and ground state.", "The crystal's relaxation began in space group C2/m with 10 atoms in the primitive cell, and didn't keep that symmetry.", "The magnetic order is undecided, since the lowest states are too close to rank with confidence.", "The electrons with a U may settle in several states, and this is the lowest that a search found in this cell."]}, "run_times": {"this_property": ["Our DFT code, r²SCAN+U single point with density of states (10 atoms, 5×5×5 k-mesh, 1,210-point k-mesh for the density of states, spin-polarised): 2.2 min on 16 vCPUs (Intel Xeon)."]}}